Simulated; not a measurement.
{"formula": "Sc4Ru2Zn", "space_group": "R-3m", "property": "relaxed structure and formation energy", "method": {"name": "r²SCAN", "program": "dft", "known_error": "On alloys and other crystals with few anions or none in our tests, it missed measured formation enthalpies by 0.05 eV per atom and volumes by 1.5% on average. Its competing phases and elements may have used any of our builds. Put on one zero, their energies agreed within 0.13 meV per atom in nine of ten, but about one magnetic run in fifty ended in another state."}, "notes": ["A learned potential took the relaxation's first steps, and DFT finished it. No distortion of lower symmetry was looked for, except any that an order of spins or orbitals brings, so the crystal may be unstable against one.", "The hull is built from a list of measured and predicted phases of these elements, in the same method. Most of those were relaxed by a learned potential and then loosely by DFT, which in a few left the potential's cell as it was.", "In our tests the cohesive energies of 22 transition metals missed by 0.4 eV per atom on average, and a compound carries its elements' errors in proportion.", "The states at the Fermi level are averaged over about 0.1 eV.", "A label such as Sc1 counts that element's sites, in the structure's order.", "The formation energy is relative to hcp Sc (ferromagnetic in r²SCAN, unlike the real metal; the moments lower that metal by about 40 meV per Sc atom), hcp Ru and hcp Zn.", "Our list of phases has no other structure of this formula, so none was compared."], "values": {"formation_energy_eV_per_atom": -0.43, "energy_above_hull_meV_per_atom": 108, "cohesive_energy_eV_per_atom": 4.74, "band_gap_eV": 0.0, "states_at_fermi_level_per_eV_per_atom": 0.74, "unenhanced_sommerfeld_coefficient_mJ_per_K2_per_mol_of_atoms": 1.75, "density_g_per_cm3": 5.66, "volume_Å3_per_atom": 18.75, "magnetic_order": "none", "dimensions_of_bonding": 3, "is_polar": false, "nearest_neighbours_Å": {"Sc–Ru": 2.7, "Sc–Zn": 2.83}, "neighbours": {"Sc1": "4 Ru (1 at 2.70 and 3 at 2.87 Å), 1 Zn at 2.83 Å and 6 Sc (3 at 3.08 and 3 at 3.18 Å)", "Sc2": "4 Ru (3 at 2.72 and 1 at 2.77 Å), 3 Zn at 2.85 Å and 6 Sc (3 at 3.18 and 3 at 3.39 Å)", "Ru": "8 Sc at 2.70 to 2.87 Å and 3 Zn at 3.15 Å", "Zn": "8 Sc (2 at 2.83 and 6 at 2.85 Å) and 6 Ru at 3.15 Å"}, "lowest_mixture_of_other_formulas": [{"formula": "Sc2RuZn", "space_group": "P4/mmm", "share_of_atoms": 0.571, "formation_energy_eV_per_atom": -0.561, "structure_is_by_analogy": true}, {"formula": "Sc2Ru", "space_group": "I4/mmm", "share_of_atoms": 0.429, "formation_energy_eV_per_atom": -0.506, "structure_is_from": "OQMD"}], "energy_above_that_mixture_meV_per_atom": 108}, "structure": {"cell": {"a": 4.576, "c": 21.715}, "sites": [["Sc", "6c", 0, 0, 0.1303], ["Sc", "6c", 0, 0, 0.3821], ["Ru", "6c", 0, 0, 0.2546], ["Zn", "3a", 0, 0, 0]], "relaxed_in": "r²SCAN", "before_relaxation": {"source": "a calculated one from the Alexandria database", "space_group": "R-3m", "cell": {"a": 4.59, "c": 21.927}, "sites": [["Sc", "6c", 0, 0, 0.13], ["Sc", "6c", 0, 0, 0.382], ["Ru", "6c", 0, 0, 0.2542], ["Zn", "3a", 0, 0, 0]]}}, "notes_on_the_results": {"notes": ["No lower state came from starting with parallel or opposed spins."]}, "run_times": {"relaxation_and_ground_state": ["The learned potential PET-MAD, first guess at the structure, which DFT may not use (7 atoms): 13 s on 4 vCPUs (Intel Xeon).", "r²SCAN single point, 11 runs: from 7 s (7 atoms, 108 k-points, spin-polarised) to 18 s (14 atoms, 128 k-points, spin-polarised, light settings) on 4 vCPUs, summing to 2.2 min.", "r²SCAN relaxation (7 atoms, 320 k-points, 6 steps): 12 s on 4 vCPUs (Intel Xeon).", "r²SCAN single point with band energies (7 atoms, 392 k-points, bands at 168 k-points): 18 s on 4 vCPUs (Intel Xeon).", "Together these used 12 vCPU-minutes."]}}